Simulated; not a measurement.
{"kind": "the pinning of a ferroelectric domain wall by a point defect", "material": "AlN", "phase": "wurtzite (P6₃mc), whose non-polar parent has flat hexagonal layers. That phase is assumed, and needn't be the stable one, nor switch in practice", "condition": "on its own relaxed lattice", "wall": "180° wall on (11-20), the armchair inversion boundary", "defect": "Si in place of Al, with a charge of +1", "site": "at (0.333, 0.667, 0) of the non-polar parent's cell", "method": "Plane-wave PAW DFT at 0 K, with no applied field and no zero-point energy, in our DFT code, whose builds are named with the runs below. The main method is r²SCAN+rVV10, on whose forces the structures were relaxed. The periodic cell has 240 sites and two walls, and is 23 Å long. Its vectors are held at the clean cell's, midway through a step. The defect repeats every 9.9 Å along the wall, one to 107 Å², and every energy is for that area. A uniform background balances its charge, with no correction. Its images make a charged sheet, whose field can attract a wall that is more polarisable than a domain. One wall was put at 6 places, 1.6 Å apart. At each, the defect began on its own site, wherever the switching had carried that, and its diffusion wasn't searched. Deep in a domain the defect lies 7.0 Å or more from either wall. Each time DFT relaxed it, the learned potential PET-MAD then relaxed 11 shaken copies, and DFT tried the lowest other forms that it found, and those from the wall's other places, if any. A wall's stated distance leaves out any slide or lean of under a fifth of a step. At its lowest place, the host's moves and any empty site count from a clean cell whose wall lies only about there, which can shift them by 0.1 Å or more. A climbing elastic band joins each place to the next. It began on the clean wall's path, and on another too where PET-MAD found a lower one from other orders of the moving rows. The wall was held flat, so that all the rows of atoms in one plane reverse together, and PET-MAD proposed the band's steps. A wall that moves row by row meets lower barriers. The values in r²SCAN, PBEsol, LDA and HSE06 are single points on the main method's structures, stretched to each one's own lattice, which tend to agree better than separate relaxations would. Our DFT code's energies are on a shifted 2×2×1 k-mesh, at a cutoff of 540 eV (510 in HSE06). Its search for lower electronic states was on for each of those points, which were closed shells, without spin.", "numerical_checks": "For 55 cases in AlN, GaN and ZnO, a cell of 1.5 or 2 times the area, with longer columns, changed 54 bindings by 0.012 eV on average (7% of their mean size, and 0.15 eV at most, though some under 0.04 eV rose by half or more), and one by 0.22 eV, or 46% (GaN's N vacancy with a charge of +3, which took another form in the wider cell). But the barrier through the defect, less the clean wall's, fell in 46 of the 47 that have one, on average by about 100% of its mean size, and in nine enough to change its sign. For three defects in PbTiO₃, at 2.25 times the area, those two changes were 27% and 87%. For six at HfO₂'s Pbca wall, at twice the area, they were 7% and 104%, and for a charged vacancy the second changed sign. At another of HfO₂'s (010) walls three bindings fell by 8 to 38%, most for a charged vacancy that had held the wall partway through a step. So barriers, and such bindings, hold only for the cell that is named. Other walls of fluorites, and the niobates, hadn't been compared so. In 16 cases VASP's bindings on the same structures differed by 4% on average. Three times as many shaken copies changed none of 15 defects in AlN, HfO₂ and PbTiO₃ by over 1 meV, but shakes can miss a lower form altogether. Only fluorites can have had such starts, and the method says if they did. ", "series": ["The 180° wall on (11-20), the armchair inversion boundary, in AlN, on its own relaxed lattice, with a defect at (0.333, 0.667, 0) of the non-polar parent's cell, in a supercell of 240 sites, changing the defect"], "lab_check": "No measured barrier or binding energy was found, nor any directly measured wall energy, so those are unchecked. The main method met five of six marks on walls' structure and gap, which were set beforehand. At GaN's (10-10) wall one domain's Ga layers lie 7.5 pm along c from the other's N layers, against a measured 8 ± 1 (7% less), and the wall expands by 4.7 pm, against 0 ± 4, which is the miss (1.7% of the planes' spacing; Labat et al., doi:10.1021/acsnano.5b03857). That plane is lower than (11-20), as is seen. The gap there is unchanged within 0.4%, where luminescence suggests a fall of 0.55% (arXiv:1607.04036). That met its mark only barely, so small changes of a gap shouldn't be trusted. In GaN with 31% Sc, the steps between facing columns are 2% larger for the metals, and 15% smaller for N, than those imaged in a film that its authors modelled at that share (arXiv:2312.08645).", "frame": "The wall lies in the xy plane, with the domain A above it and B below, and a step moves it upwards, so that B grows. From the non-polar parent, A's cations are shifted against its anions towards +x, and B's towards −x, and at a 90° wall both towards +z as well. A row is a line of atoms along x.", "meanings": "The binding energy is how far the lowest of the wall's places lies below the defect deep in the domain that it prefers. It's about zero or negative for a defect that repels the wall. The highest climb is the largest rise from any place to a later one as the wall passes, where steps beyond those calculated are taken to have the clean barrier.", "binding_energy_eV": {"r²SCAN+rVV10": 0.037, "r²SCAN": 0.037, "PBEsol": 0.038, "LDA": 0.038, "HSE06": 0.038}, "energy_deep_in_B_less_that_deep_in_A_eV": {"r²SCAN+rVV10": 0.0, "r²SCAN": 0.0, "PBEsol": 0.0, "LDA": 0.0, "HSE06": 0.0}, "clean_wall's_barrier_eV": {"r²SCAN+rVV10": 2.042, "r²SCAN": 2.048, "PBEsol": 1.873, "LDA": 1.946, "HSE06": 2.017}, "barrier_of_the_step_through_the_defect_upwards_and_downwards_eV": {"r²SCAN+rVV10": [2.628, 2.628], "r²SCAN": [2.638, 2.638], "PBEsol": [2.417, 2.417], "LDA": [2.495, 2.495], "HSE06": [2.624, 2.624]}, "highest_climb_to_pass_the_defect_upwards_and_downwards_eV": {"r²SCAN+rVV10": [2.633, 2.633], "r²SCAN": [2.639, 2.639], "PBEsol": [2.428, 2.427], "LDA": [2.51, 2.51], "HSE06": [2.628, 2.628]}, "agreement": "The methods agree on the sign of the defect's binding energy to the wall, and span 3% of the largest value. The methods agree on the sign of the barrier of the step through the defect, as the mean of its two directions, less the clean wall's, and span 11% of the largest value. The methods agree on the sign of the highest climb to pass the defect, in the harder direction, less the clean wall's barrier, and span 9% of the largest value.", "as_the_wall_passes": {"states": ["defect deep in A", "wall 3.9 Å below the defect", "top of band 1", "wall 2.3 Å below the defect", "top of band 2", "wall 0.8 Å below the defect", "top of band 3", "wall 0.8 Å above the defect", "top of band 4", "wall 2.3 Å above the defect", "top of band 5", "wall 3.9 Å above the defect", "defect deep in B"], "energies_eV": {"r²SCAN+rVV10": [0.0, 0.015, 2.008, -0.037, 1.944, -0.033, 2.596, -0.033, 1.944, -0.037, 2.009, 0.015, 0.0], "r²SCAN": [0.0, 0.015, 2.015, -0.037, 1.951, -0.036, 2.602, -0.036, 1.951, -0.037, 2.015, 0.015, 0.0], "PBEsol": [0.0, 0.013, 1.839, -0.038, 1.776, -0.027, 2.39, -0.027, 1.776, -0.038, 1.839, 0.014, 0.0], "LDA": [0.0, 0.014, 1.911, -0.038, 1.847, -0.023, 2.472, -0.023, 1.847, -0.038, 1.911, 0.014, 0.0], "HSE06": [0.0, 0.015, 1.983, -0.038, 1.919, -0.035, 2.59, -0.035, 1.918, -0.038, 1.983, 0.015, 0.0]}}, "in_r²SCAN+rVV10": {"clean_wall_energy_mJ_per_m2": 299, "single_domain": {"lattice_Å": {"a": 3.104, "c": 4.973}, "change_of_polarisation_as_the_wall_passes_by_Berry_phases_µC_per_cm2": 269.7}, "deep_in_A": {"Si in place of Al": {"distances_to_the_nearest_counter_ions_Å": [1.77, 1.77, 1.77, 1.78, 3.1], "Bader_charge": 3.15}, "furthest_move_of_a_host_atom": "N, by 0.12 Å"}, "deep_in_B": {"Si in place of Al": {"distances_to_the_nearest_counter_ions_Å": [1.77, 1.77, 1.77, 1.78, 3.1], "Bader_charge": 3.15}, "furthest_move_of_a_host_atom": "N, by 0.12 Å"}, "at_the_lowest_of_the_wall's_places": {"Si in place of Al": {"distances_to_the_nearest_counter_ions_Å": [1.76, 1.77, 1.78, 1.78, 3.11], "Bader_charge": 3.16}, "furthest_move_of_a_host_atom": "N, by 0.12 Å"}}, "from_the_last_filled_level_to_the_first_empty_one_on_the_k-mesh_deep_in_A_deep_in_B_and_at_the_lowest_place_eV": {"about": "The charged sheet bends the bands across this cell, which can narrow these by 1 eV or more, and in a squat cell its images can widen them. So they're neither the crystal's gap nor a lone defect's level.", "r²SCAN+rVV10": [5.25, 5.25, 5.19], "HSE06": [6.01, 6.01, 5.95], "with_the_walls_and_no_defect": {"r²SCAN+rVV10": 5.43, "HSE06": 6.19}}, "structure_in_r²SCAN+rVV10": {"about": "The atoms within 3.9 Å of the defect at the lowest of the wall's places, in Å from it.", "atoms": ["Si 0.000 0.000 0.000", "N -0.565 -0.848 -1.433", "N -0.574 1.677 0.003", "N 1.776 0.004 0.003", "N -0.568 -0.842 1.457", "Al 2.453 -0.924 -1.537", "Al 2.470 1.806 -0.001", "Al 2.469 -0.906 1.572", "Al -0.021 -2.674 -1.509", "Al -2.511 1.774 0.000", "Al -2.514 -0.891 1.544", "Al -2.529 -0.909 -1.514", "Al -0.017 2.699 -1.536", "N -3.105 0.002 0.003", "Al -0.003 -2.698 1.541", "Al -0.003 2.681 1.573", "Al -0.003 0.017 3.109", "Al -0.687 0.034 -3.163", "N 1.882 -2.676 -1.520", "N 1.887 2.693 -1.524", "N 1.884 2.682 1.552", "N 1.884 0.001 3.098", "N 1.884 -2.687 1.548", "N -0.122 1.786 -3.157", "N -0.603 1.790 3.102", "N -0.608 -3.591 0.004"]}, "run_times": ["r²SCAN+rVV10 relaxation of the unit cell in our DFT code, with starts or steps proposed by the learned potential PET-MAD, and its Berry phases (4 atoms): 26 s on 8 vCPUs (AMD EPYC).", "r²SCAN+rVV10 relaxations and elastic bands of a clean wall in our DFT code, with starts or steps proposed by the learned potential PET-MAD (60 atoms): 322 s on 8 vCPUs (AMD EPYC).", "r²SCAN+rVV10 single points in our DFT code, with a search for lower electronic states (60 atoms): 61 s on 8 vCPUs (AMD EPYC).", "r²SCAN+rVV10 relaxations and elastic bands of the clean wall in the defect's cell, in our DFT code, with starts or steps proposed by the learned potential PET-MAD (240 atoms): 3,493 s on 16 vCPUs (AMD EPYC).", "r²SCAN+rVV10 relaxations of the defect with the wall at one place, in our DFT code, with starts or steps proposed by the learned potential PET-MAD, 8 runs (240 atoms): 176 to 343 s each on 16 vCPUs (AMD EPYC, Intel Xeon).", "r²SCAN+rVV10 relaxations in our DFT code, where the defect's forms at the wall's places differed, from each other's: 10 s on 16 vCPUs (AMD EPYC).", "r²SCAN+rVV10 elastic bands of one step of the wall, in our DFT code, with starts or steps proposed by the learned potential PET-MAD, 5 runs (240 atoms): 796 to 2,352 s each on 16 vCPUs (AMD EPYC).", "r²SCAN+rVV10 single points in our DFT code, with a search for lower electronic states, 2 runs (240 atoms): 378 to 793 s each on 16 vCPUs (AMD EPYC).", "r²SCAN relaxation of the unit cell in our DFT code, with starts or steps proposed by the learned potential PET-MAD, and its Berry phases (4 atoms): 22 s on 8 vCPUs (AMD EPYC).", "r²SCAN single points in our DFT code, with a search for lower electronic states, 2 runs (240 atoms): 578 to 807 s each on 16 vCPUs (AMD EPYC, Intel Xeon).", "PBEsol relaxation of the unit cell in our DFT code, with starts or steps proposed by the learned potential PET-MAD, and its Berry phases (4 atoms): 20 s on 8 vCPUs (AMD EPYC).", "PBEsol single points in our DFT code, with a search for lower electronic states, 2 runs (240 atoms): 165 to 362 s each on 16 vCPUs (AMD EPYC).", "LDA relaxation of the unit cell in our DFT code, with starts or steps proposed by the learned potential PET-MAD, and its Berry phases (4 atoms): 17 s on 8 vCPUs (AMD EPYC).", "LDA single points in our DFT code, with a search for lower electronic states, 2 runs (240 atoms): 189 to 310 s each on 16 vCPUs (AMD EPYC).", "HSE06 relaxation of the unit cell in our DFT code, with starts or steps proposed by the learned potential PET-MAD (4 atoms): 19 s on 8 vCPUs (AMD EPYC).", "HSE06 single points in our DFT code, with a search for lower electronic states, 2 runs (240 atoms): 85 to 169 s each on one H200."]}